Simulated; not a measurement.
{"formula": "C6H6ClNO2", "space_group": "P2_1/m", "property": "relaxed structure and formation energy", "method": {"name": "r²SCAN+rVV10", "program": "dft", "known_error": "On molecular and organic crystals with hydrogen in our tests, none with a Hubbard U, it put 14 formation energies 0.1 eV per atom below their measured enthalpies, and made volumes 5% too small, on average. Its competing phases and elements may have used any of our builds. Put on one zero, their energies agreed within 0.13 meV per atom in nine of ten, but about one magnetic run in fifty ended in another state."}, "notes": ["The hull is built from a list of measured and predicted phases of these elements, in the same method. Most of those were relaxed by a learned potential and then loosely by DFT, which in a few left the potential's cell as it was.", "The formation energy leaves out zero-point energy, which matters with so much hydrogen, and in our tests those of compounds rich in N–H bonds lay 0.06 to 0.19 eV per atom below their measured enthalpies.", "The cohesive energy is relative to free atoms, and not to free molecules.", "An organic compound can lie far above the hull and still keep, since its bonds change only over high barriers.", "The groups are judged by their atoms' distances, and leave out bonds to metals.", "A label such as C1 counts that element's sites, in the structure's order.", "The formation energy is relative to graphite, H₂ molecules, O₂ molecules, N₂ molecules and Cl₂ molecules.", "In a crystal of molecules, the gap in r²SCAN+rVV10 was typically 35 to 45% narrower than by G₀W₀ in our tests."], "values": {"formation_energy_eV_per_atom": -0.398, "energy_above_hull_meV_per_atom": 196, "cohesive_energy_eV_per_atom": 4.9, "band_gap_eV": 2.75, "gap_is_direct": false, "least_direct_gap_eV": 2.78, "density_g_per_cm3": 1.58, "volume_Å3_per_atom": 10.46, "magnetic_order": "none", "covalent_groups_of_non_metals_per_formula_unit": {"C6H6NO2": 1}, "dimensions_of_bonding": 0, "is_polar": false, "nearest_neighbours_Å": {"H–N": 1.03, "H–O": 1.03, "C–H": 1.08, "C–O": 1.22, "C–C": 1.38, "H–Cl": 1.88}, "neighbours": {"C1 and C6": "1 H at 1.08 to 1.09 Å and 2 C at 1.38 to 1.39 Å (C–C–C 119°)", "C2 and C5": "1 H at 1.08 Å, 1 N at 1.33 to 1.34 Å and 1 C at 1.38 Å (N–C–C 120°)", "C3": "2 O at 1.22 and 1.32 Å (124° apart) and 1 C at 1.48 Å", "C4": "3 C (1 at 1.38, 1 at 1.39 and 1 at 1.48 Å)", "H1, H3, H5 and H6": "1 C at 1.08 to 1.09 Å", "H2": "1 O at 1.03 Å, facing 1 Cl at 1.88 Å (O–H···Cl 179°)", "H4": "1 N at 1.03 Å, facing 1 O at 1.97 Å (N–H···O 131°)", "O1": "1 H at 1.03 Å and 1 C at 1.32 Å", "O2": "1 C at 1.22 Å", "N": "1 H at 1.03 Å and 2 C at 1.33 and 1.34 Å (C–N–C 123°)", "Cl": "1 H at 1.88 Å"}, "lowest_mixture_of_other_formulas": [{"formula": "NH4Cl", "space_group": "P-43m", "share_of_atoms": 0.375, "formation_energy_eV_per_atom": -0.706, "structure_is_from": "the Materials Project"}, {"formula": "C", "share_of_atoms": 0.344}, {"formula": "H2O", "space_group": "R-3", "share_of_atoms": 0.188, "formation_energy_eV_per_atom": -1.067, "structure_is_from": "the Materials Project"}, {"formula": "CO2", "space_group": "Pa-3", "share_of_atoms": 0.094, "formation_energy_eV_per_atom": -1.384, "structure_is_from": "the Materials Project"}], "energy_above_that_mixture_meV_per_atom": 196}, "measured": ["Measured at an unlisted temperature: a = 7.170 Å, b = 6.668 Å, c = 7.494 Å and β = 99.56° (Slouf, Acta Crystallographica E, 2000; COD 2200033). The relaxed volume is 5.2% smaller. In the measured cell, the relaxed fractional coordinates put every atom but H within 0.16 Å of its measured place, and every H within 0.31 Å. A measured place of H is often rough, above all where it was found with X-rays, which hardly see H and put it too near the atom that it is bonded to.", "Measured: volume 11.04 Å³/atom (293 K, diffraction)."], "structure": {"cell": {"a": 7.116, "b": 6.402, "c": 7.456, "beta": 99.59}, "sites": [["C", "2e", 0.0273, 0.25, 0.2631], ["C", "2e", 0.6359, 0.25, 0.2161], ["C", "2e", 0.6415, 0.25, 0.552], ["C", "2e", 0.7387, 0.25, 0.3907], ["C", "2e", 0.9181, 0.25, 0.0917], ["C", "2e", 0.9373, 0.25, 0.4145], ["H", "2e", 0.1809, 0.25, 0.277], ["H", "2e", 0.3987, 0.25, 0.6308], ["H", "2e", 0.4822, 0.25, 0.183], ["H", "2e", 0.6495, 0.25, 0.9455], ["H", "2e", 0.9777, 0.25, 0.9671], ["H", "2e", 1.0186, 0.25, 0.5517], ["O", "2e", 0.4538, 0.25, 0.5121], ["O", "2e", 0.7314, 0.25, 0.7063], ["N", "2e", 0.7279, 0.25, 0.0746], ["Cl", "2e", 0.2933, 0.25, 0.8457]], "relaxed_in": "r²SCAN+rVV10", "before_relaxation": {"source": "a measured one from the Crystallography Open Database", "space_group": "P2_1/m", "cell": {"a": 7.17, "b": 6.668, "c": 7.494, "beta": 99.56}, "sites": [["C", "2e", 0.0081, 0.25, 0.2677], ["C", "2e", 0.6229, 0.25, 0.2254], ["C", "2e", 0.6296, 0.25, 0.5592], ["C", "2e", 0.7253, 0.25, 0.3964], ["C", "2e", 0.8995, 0.25, 0.0993], ["C", "2e", 0.9207, 0.25, 0.4175], ["H", "2e", 0.139, 0.25, 0.272], ["H", "2e", 0.39, 0.25, 0.637], ["H", "2e", 0.495, 0.25, 0.199], ["H", "2e", 0.641, 0.25, 0.978], ["H", "2e", 0.95, 0.25, 0.994], ["H", "2e", 0.988, 0.25, 0.53], ["O", "2e", 0.4449, 0.25, 0.521], ["O", "2e", 0.7184, 0.25, 0.7093], ["N", "2e", 0.7125, 0.25, 0.083], ["Cl", "2e", 0.2812, 0.25, 0.8521]]}}, "notes_on_the_results": {"notes": ["DFT reaches this structure both by itself and after a learned potential has taken the relaxation's first steps. No distortion of lower symmetry was looked for, except any that an order of spins or orbitals brings, so the crystal may be unstable against one.", "Its volume ends 5% smaller than in the measured structure from which it began. The calculation leaves out thermal and zero-point expansion.", "The strongest bonds, judged by their lengths, form separate C₆H₆O₂N groups and single Cl atoms, and the shortest contact between those is H–Cl at 1.88 Å. Between atoms other than H it is O–N at 2.75 Å.", "Another structure of this formula, a measured one (COD 2215476) in space group Pnma, made of separate Cl and C₆H₆O₂N groups whose atoms are bonded differently, lies 8 meV per atom above the crystal.", "The relaxed crystal is itself among the listed phases, and the Materials Project or the COD lists a sample in its space group.", "No moments survive from a start with parallel spins.", "The band gap is indirect, from Γ to the zone-boundary point k = (0.5, 0, 0). The least direct gap lies at the zone-boundary point k = (0.5, 0, 0). Here k is in the reciprocal axes of the conventional cell."]}, "run_times": {"relaxation_and_ground_state": ["The learned potential PET-MAD, first guess at the structure, which DFT may not use (32 atoms): 17 s on 4 vCPUs (AMD EPYC).", "r²SCAN+rVV10 single point, 2 runs (32 atoms, spin-polarised): 8 s (24 k-points) and 11 s (30 k-points) on 16 vCPUs (AMD EPYC).", "r²SCAN+rVV10 relaxation, 4 runs (32 atoms): from 11 s (3×3×3 k-mesh, 6 steps) to 21 s (24 k-points, 13 steps) on 16 vCPUs (AMD EPYC), summing to 56 s.", "r²SCAN+rVV10 single point with band energies, 3 runs (32 atoms, 30 k-points): from 7 s (bands at 21 k-points) to 12 s (bands at 89 k-points) on 16 vCPUs (AMD EPYC), summing to 26 s.", "Together these used 28 vCPU-minutes."]}}